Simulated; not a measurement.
{"formula": "Pb2NbO2(SeO3)2Cl", "space_group": "P2_1", "property": "infrared spectrum", "method": {"name": "r²SCAN, from the harmonic vibrations at Γ and the Born charges", "program": "dft", "known_error": "In our tests of r²SCAN on 200 measured infrared and Raman lines of 41 crystals, half of the frequencies were within 1.6% and nine in ten within 7%, soft ones worst, but no intensity was compared with a measurement."}, "notes": ["By symmetry, the optical modes are 41A + 40B, seen in both Raman and infrared spectra.", "Only a few kinds of bond are examined in naming a mode's motion, so it may also stretch others.", "The lines are at their harmonic, transverse frequencies. Stability away from Γ wasn't calculated. Intensities are areas, averaged over directions and for a mole of the formula as it's written. A relative one has the largest as 100. Brackets give the direction of the field that is absorbed. Only the main shares of the kinetic energy are given.", "r²SCAN can greatly overstate the polar distortion of a salt of Pb or Bi, and the frequencies and the static permittivity may then be well off.", "The values leave out spin–orbit coupling.", "The remaining notes are on the crystal's structure and ground state.", "The gap in r²SCAN is typically 20 to 30% too narrow, by our tests."], "caution": "Some of these results are doubtful; see the notes after them.", "values": {"infrared_active_lines": 81, "strongest_line_cm-1": 561, "its_intensity_km_per_mol": 1716, "total_intensity_km_per_mol": 12737, "highest_polar_longitudinal_frequency_cm-1": 922, "lines": [{"frequency_cm-1": 36, "symmetry": "A (∥ b)", "relative_intensity": 0, "raman_active": true, "kinetic_energy": "Pb 79%"}, {"frequency_cm-1": 39, "symmetry": "B (⊥ b)", "relative_intensity": 0, "raman_active": true, "kinetic_energy": "Pb 83%"}, {"frequency_cm-1": 45, "symmetry": "A (∥ b)", "relative_intensity": 0, "raman_active": true, "kinetic_energy": "Pb 90%"}, {"frequency_cm-1": 47, "symmetry": "B (⊥ b)", "relative_intensity": 1, "raman_active": true, "kinetic_energy": "Pb 93%"}, {"frequency_cm-1": 52, "symmetry": "A (∥ b)", "relative_intensity": 2, "raman_active": true, "kinetic_energy": "Pb 69%"}, {"frequency_cm-1": 56, "symmetry": "A (∥ b)", "relative_intensity": 1, "raman_active": true, "kinetic_energy": "Pb 57%, Nb 15%"}, {"frequency_cm-1": 56, "symmetry": "B (⊥ b)", "relative_intensity": 0, "raman_active": true, "kinetic_energy": "Pb 86%"}, {"frequency_cm-1": 61, "symmetry": "B (⊥ b)", "relative_intensity": 8, "raman_active": true, "kinetic_energy": "Pb 52%, O 18%, Se 17%"}, {"frequency_cm-1": 64, "symmetry": "A (∥ b)", "relative_intensity": 0, "raman_active": true, "kinetic_energy": "Pb 86%"}, {"frequency_cm-1": 66, "symmetry": "A (∥ b)", "relative_intensity": 0, "raman_active": true, "kinetic_energy": "Pb 63%"}, {"frequency_cm-1": 73, "symmetry": "B (⊥ b)", "relative_intensity": 5, "raman_active": true, "kinetic_energy": "Pb 37%, O 30%, Nb 17%"}, {"frequency_cm-1": 78, "symmetry": "A (∥ b)", "relative_intensity": 0, "raman_active": true, "kinetic_energy": "Se 36%, Pb 30%, O 27%"}, {"frequency_cm-1": 86, "symmetry": "B (⊥ b)", "relative_intensity": 4, "raman_active": true, "kinetic_energy": "Pb 59%, O 19%, Se 18%"}, {"frequency_cm-1": 89, "symmetry": "A (∥ b)", "relative_intensity": 0, "raman_active": true, "kinetic_energy": "Cl 42%, Se 25%, O 24%"}, {"frequency_cm-1": 93, "symmetry": "B (⊥ b)", "relative_intensity": 5, "raman_active": true, "kinetic_energy": "Cl 72%"}, {"frequency_cm-1": 96, "symmetry": "B (⊥ b)", "relative_intensity": 8, "raman_active": true, "kinetic_energy": "O 37%, Se 26%, Pb 18%"}, {"frequency_cm-1": 97, "symmetry": "A (∥ b)", "relative_intensity": 5, "raman_active": true, "kinetic_energy": "O 49%, Cl 22%"}, {"frequency_cm-1": 98, "symmetry": "A (∥ b)", "relative_intensity": 1, "raman_active": true, "kinetic_energy": "O 59%, Se 16%"}, {"frequency_cm-1": 108, "symmetry": "B (⊥ b)", "relative_intensity": 0, "raman_active": true, "kinetic_energy": "Se 37%, O 36%"}, {"frequency_cm-1": 113, "symmetry": "A (∥ b)", "relative_intensity": 9, "raman_active": true, "kinetic_energy": "O 42%, Cl 31%"}, {"frequency_cm-1": 114, "symmetry": "B (⊥ b)", "relative_intensity": 0, "raman_active": true, "kinetic_energy": "Se 43%, O 32%"}, {"frequency_cm-1": 119, "symmetry": "A (∥ b)", "relative_intensity": 9, "raman_active": true, "kinetic_energy": "Se 48%, O 41%"}, {"frequency_cm-1": 120, "symmetry": "B (⊥ b)", "relative_intensity": 0, "raman_active": true, "kinetic_energy": "O 32%, Cl 31%, Se 22%"}, {"frequency_cm-1": 124, "symmetry": "A (∥ b)", "relative_intensity": 0, "raman_active": true, "kinetic_energy": "O 42%, Se 41%"}, {"frequency_cm-1": 125, "symmetry": "B (⊥ b)", "relative_intensity": 3, "raman_active": true, "kinetic_energy": "Se 54%, O 39%"}, {"frequency_cm-1": 133, "symmetry": "B (⊥ b)", "relative_intensity": 5, "raman_active": true, "kinetic_energy": "Cl 51%, O 23%"}, {"frequency_cm-1": 140, "symmetry": "B (⊥ b)", "relative_intensity": 0, "raman_active": true, "kinetic_energy": "O 54%, Se 22%, Cl 16%"}, {"frequency_cm-1": 144, "symmetry": "A (∥ b)", "relative_intensity": 0, "raman_active": true, "kinetic_energy": "Cl 63%, Se 16%"}, {"frequency_cm-1": 149, "symmetry": "A (∥ b)", "relative_intensity": 7, "raman_active": true, "kinetic_energy": "Cl 46%, Se 26%, O 23%"}, {"frequency_cm-1": 153, "symmetry": "B (⊥ b)", "relative_intensity": 7, "raman_active": true, "kinetic_energy": "Cl 49%, Se 22%, O 17%"}, {"frequency_cm-1": 156, "symmetry": "A (∥ b)", "relative_intensity": 0, "raman_active": true, "kinetic_energy": "O 59%, Se 28%"}, {"frequency_cm-1": 159, "symmetry": "A (∥ b)", "relative_intensity": 1, "raman_active": true, "kinetic_energy": "O 34%, Se 30%, Cl 18%"}, {"frequency_cm-1": 167, "symmetry": "B (⊥ b)", "relative_intensity": 4, "raman_active": true, "kinetic_energy": "O 60%, Se 26%"}, {"frequency_cm-1": 177, "symmetry": "A (∥ b)", "relative_intensity": 11, "raman_active": true, "kinetic_energy": "O 50%, Se 24%, Nb 22%"}, {"frequency_cm-1": 185, "symmetry": "A (∥ b)", "relative_intensity": 28, "raman_active": true, "kinetic_energy": "O 57%, Nb 33%"}, {"frequency_cm-1": 186, "symmetry": "B (⊥ b)", "relative_intensity": 4, "raman_active": true, "kinetic_energy": "O 61%, Se 18%"}, {"frequency_cm-1": 196, "symmetry": "A (∥ b)", "relative_intensity": 6, "raman_active": true, "kinetic_energy": "O 65%, Se 21%"}, {"frequency_cm-1": 197, "symmetry": "B (⊥ b)", "relative_intensity": 0, "raman_active": true, "kinetic_energy": "O 82%"}, {"frequency_cm-1": 207, "symmetry": "A (∥ b)", "relative_intensity": 20, "raman_active": true, "kinetic_energy": "O 69%"}, {"frequency_cm-1": 212, "symmetry": "B (⊥ b)", "relative_intensity": 0, "raman_active": true, "kinetic_energy": "O 80%"}, {"frequency_cm-1": 226, "symmetry": "B (⊥ b)", "relative_intensity": 2, "raman_active": true, "kinetic_energy": "O 73%, Nb 18%"}, {"frequency_cm-1": 238, "symmetry": "B (⊥ b)", "relative_intensity": 19, "raman_active": true, "kinetic_energy": "O 69%, Nb 15%"}, {"frequency_cm-1": 245, "symmetry": "A (∥ b)", "relative_intensity": 3, "raman_active": true, "kinetic_energy": "O 78%"}, {"frequency_cm-1": 252, "symmetry": "A (∥ b)", "relative_intensity": 0, "raman_active": true, "kinetic_energy": "O 87%"}, {"frequency_cm-1": 266, "symmetry": "A (∥ b)", "relative_intensity": 9, "raman_active": true, "kinetic_energy": "O 90%"}, {"frequency_cm-1": 276, "symmetry": "B (⊥ b)", "relative_intensity": 6, "raman_active": true, "kinetic_energy": "O 83%"}, {"frequency_cm-1": 285, "symmetry": "B (⊥ b)", "relative_intensity": 11, "raman_active": true, "kinetic_energy": "O 79%, Nb 16%"}, {"frequency_cm-1": 291, "symmetry": "A (∥ b)", "relative_intensity": 2, "raman_active": true, "kinetic_energy": "O 88%"}, {"frequency_cm-1": 298, "symmetry": "B (⊥ b)", "relative_intensity": 0, "raman_active": true, "kinetic_energy": "O 56%, Nb 41%"}, {"frequency_cm-1": 316, "symmetry": "A (∥ b)", "relative_intensity": 0, "raman_active": true, "kinetic_energy": "O 77%, Nb 20%"}, {"frequency_cm-1": 336, "symmetry": "B (⊥ b)", "relative_intensity": 12, "raman_active": true, "kinetic_energy": "O 87%"}, {"frequency_cm-1": 343, "symmetry": "A (∥ b)", "relative_intensity": 18, "raman_active": true, "kinetic_energy": "O 71%, Nb 22%"}, {"frequency_cm-1": 361, "symmetry": "B (⊥ b)", "relative_intensity": 3, "raman_active": true, "kinetic_energy": "O 91%"}, {"frequency_cm-1": 370, "symmetry": "A (∥ b)", "relative_intensity": 0, "raman_active": true, "kinetic_energy": "O 91%"}, {"frequency_cm-1": 376, "symmetry": "A (∥ b)", "relative_intensity": 1, "raman_active": true, "kinetic_energy": "O 69%, Nb 25%"}, {"frequency_cm-1": 379, "symmetry": "B (⊥ b)", "relative_intensity": 0, "raman_active": true, "kinetic_energy": "O 88%"}, {"frequency_cm-1": 400, "symmetry": "A (∥ b)", "relative_intensity": 5, "raman_active": true, "kinetic_energy": "O 89%"}, {"frequency_cm-1": 406, "symmetry": "B (⊥ b)", "relative_intensity": 5, "raman_active": true, "kinetic_energy": "O 88%"}, {"frequency_cm-1": 419, "symmetry": "B (⊥ b)", "relative_intensity": 2, "raman_active": true, "kinetic_energy": "O 74%, Nb 23%"}, {"frequency_cm-1": 446, "symmetry": "A (∥ b)", "relative_intensity": 0, "raman_active": true, "kinetic_energy": "O 91%"}, {"frequency_cm-1": 446, "symmetry": "B (⊥ b)", "relative_intensity": 3, "raman_active": true, "kinetic_energy": "O 91%"}, {"frequency_cm-1": 481, "symmetry": "A (∥ b)", "relative_intensity": 9, "raman_active": true, "kinetic_energy": "O 83%, Se 17%"}, {"frequency_cm-1": 485, "symmetry": "B (⊥ b)", "relative_intensity": 57, "raman_active": true, "kinetic_energy": "O 80%, Se 17%"}, {"frequency_cm-1": 506, "symmetry": "B (⊥ b)", "relative_intensity": 0, "raman_active": true, "kinetic_energy": "O 85%"}, {"frequency_cm-1": 536, "symmetry": "A (∥ b)", "relative_intensity": 0, "raman_active": true, "kinetic_energy": "O 80%"}, {"frequency_cm-1": 561, "symmetry": "A (∥ b)", "relative_intensity": 100, "raman_active": true, "kinetic_energy": "O 95%", "motion": "stretches Nb–O"}, {"frequency_cm-1": 619, "symmetry": "B (⊥ b)", "relative_intensity": 6, "raman_active": true, "kinetic_energy": "O 80%, Se 18%", "motion": "stretches Se–O"}, {"frequency_cm-1": 626, "symmetry": "A (∥ b)", "relative_intensity": 18, "raman_active": true, "kinetic_energy": "O 83%, Se 15%", "motion": "stretches Se–O"}, {"frequency_cm-1": 643, "symmetry": "A (∥ b)", "relative_intensity": 38, "raman_active": true, "kinetic_energy": "O 82%, Se 18%", "motion": "stretches Se–O"}, {"frequency_cm-1": 649, "symmetry": "B (⊥ b)", "relative_intensity": 39, "raman_active": true, "kinetic_energy": "O 82%, Se 18%", "motion": "stretches Se–O"}, {"frequency_cm-1": 690, "symmetry": "B (⊥ b)", "relative_intensity": 90, "raman_active": true, "kinetic_energy": "O 84%, Se 15%", "motion": "stretches Se–O"}, {"frequency_cm-1": 696, "symmetry": "A (∥ b)", "relative_intensity": 15, "raman_active": true, "kinetic_energy": "O 82%, Se 18%", "motion": "stretches Se–O"}, {"frequency_cm-1": 710, "symmetry": "B (⊥ b)", "relative_intensity": 21, "raman_active": true, "kinetic_energy": "O 84%, Se 16%", "motion": "stretches Se–O"}, {"frequency_cm-1": 723, "symmetry": "A (∥ b)", "relative_intensity": 0, "raman_active": true, "kinetic_energy": "O 84%", "motion": "stretches Se–O"}, {"frequency_cm-1": 767, "symmetry": "B (⊥ b)", "relative_intensity": 35, "raman_active": true, "kinetic_energy": "O 87%", "motion": "stretches Nb–O"}, {"frequency_cm-1": 789, "symmetry": "A (∥ b)", "relative_intensity": 3, "raman_active": true, "kinetic_energy": "O 90%", "motion": "stretches Se–O"}, {"frequency_cm-1": 799, "symmetry": "B (⊥ b)", "relative_intensity": 21, "raman_active": true, "kinetic_energy": "O 88%", "motion": "stretches Se–O"}, {"frequency_cm-1": 833, "symmetry": "A (∥ b)", "relative_intensity": 1, "raman_active": true, "kinetic_energy": "O 88%", "motion": "stretches Se–O"}, {"frequency_cm-1": 838, "symmetry": "B (⊥ b)", "relative_intensity": 8, "raman_active": true, "kinetic_energy": "O 87%", "motion": "stretches Se–O"}, {"frequency_cm-1": 870, "symmetry": "A (∥ b)", "relative_intensity": 1, "raman_active": true, "kinetic_energy": "O 88%", "motion": "stretches Nb–O"}, {"frequency_cm-1": 909, "symmetry": "B (⊥ b)", "relative_intensity": 18, "raman_active": true, "kinetic_energy": "O 95%", "motion": "stretches Nb–O"}]}, "structure": {"cell": {"a": 8.656, "b": 5.429, "c": 10.803, "beta": 112.31}, "sites": [["Pb", "2a", 0.1837, 0, 0.202], ["Pb", "2a", 0.3122, 0.4523, 0.5213], ["Nb", "2a", 0.342, 0.4465, 0.9302], ["Se", "2a", 0.1142, 0.9479, 0.7932], ["Se", "2a", 0.483, 0.4443, 0.2715], ["Cl", "2a", 0.1421, 0.9306, 0.4523], ["O", "2a", 0.0918, 0.3998, 0.2654], ["O", "2a", 0.1262, 0.2184, 0.8807], ["O", "2a", 0.1759, 0.7344, 0.923], ["O", "2a", 0.3185, 0.3815, 0.1267], ["O", "2a", 0.3289, 0.505, 0.7648], ["O", "2a", 0.421, 0.6967, 0.3339], ["O", "2a", 0.4383, 0.2198, 0.3672], ["O", "2a", 0.4695, 0.1415, 0.9637]], "relaxed_in": "r²SCAN", "starting_structure": "a measured one from the Crystallography Open Database"}, "ground_state": {"method": "r²SCAN", "program": "dft", "energy_above_hull_meV_per_atom": 0, "magnetic_order": "none"}, "notes_on_the_results": {"notes": ["The second strongest line, at 690 cm⁻¹, is 90% as strong as the strongest, so a small error could make them change places.", "The Born charges, as means over directions and each element's atoms, are 3.41 for Pb, 6.63 for Nb, 2.96 for Se, −1.61 for Cl and −2.22 for O. A line's dipole needn't follow from the mean Born charges, since their principal values run from 2.72 to 4.47 for Pb, from 1.33 to 4.17 for Se, from −2.12 to −1.10 for Cl and from −6.13 to −0.77 for O."]}, "run_times": {"this_property": ["r²SCAN DFPT Γ-point phonons, permittivity and Born charges with their ground state (28 atoms, 36 k-points, further k-points of its own for the field's response): 2.9 min on 16 vCPUs (AMD EPYC)."]}}